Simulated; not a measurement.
{"formula": "Eu2Ir2GeC", "space_group": "Immm", "property": "Bader charges", "method": {"name": "r²SCAN, with Bader's analysis of the density", "program": "our DFT code", "known_error": "In our tests on over 100 crystals, our DFT code's and VASP's mean charges of an element differed by 0.01 e in the median, and by about 0.3 e at most, in perchlorates, where our DFT code's match a calculation with all the electrons."}, "notes": ["A Bader charge is not an oxidation state: in a salt it's usually smaller, and in an alloy it also counts how the atoms share the space.", "Our own script averages the atoms' charges, and gives any maximum of the density on a bond between two like atoms of a non-metal or metalloid to those atoms.", "Electrons between the atoms, as in an electride, count as an atom's unless the density has a maximum there.", "The values leave out spin–orbit coupling.", "The remaining notes are on the crystal's structure and ground state.", "r²SCAN puts Eu's filled 4f levels too high, which narrows the gap of a compound of divalent Eu or closes it, and its volume can be 5% too small. It also binds trivalent Eu too weakly, by about 0.6 eV for each Eu atom beyond its usual error, in our test against measurement.", "r²SCAN can choose the wrong magnetic order in a metal."], "caution": "The crystal's structure or ground state is in some doubt; see the notes after the results.", "values": {"mean_charges_e": {"Eu": 1.42, "Ir": -0.89, "Ge": -0.02, "C": -1.02}, "mean_basin_volumes_Å3": {"Eu": 20.3, "Ir": 25.7, "Ge": 20.5, "C": 11.8}}, "structure": {"cell": {"a": 4.107, "b": 6.543, "c": 9.241}, "sites": [["Eu", "4i", 0, 0, 0.3091], ["Ir", "4g", 0, 0.2147, 0], ["Ge", "2b", 0, 0.5, 0.5], ["C", "2d", 0.5, 0, 0.5]], "relaxed_in": "r²SCAN", "starting_structure": "a calculated one, made by putting other elements into a structure from the Materials Project or the Crystallography Open Database and relaxing it with the learned potential PET-OMat"}, "ground_state": {"method": "r²SCAN", "program": "our DFT code", "energy_above_hull_meV_per_atom": 0, "magnetic_order": "ferromagnetic"}, "notes_on_the_results": {"notes": ["The remaining notes are on the crystal's structure and ground state.", "Spin–orbit coupling takes the ground state's density of states at the Fermi level from 0.59 to 1.29 per eV per atom. So large a change may come from a sharp peak, and is then unreliable."]}, "run_times": {"this_property": ["Our DFT code, r²SCAN single point with Bader charges (6 atoms, 768 k-points, spin-polarised): 22 s on 16 vCPUs (Intel Xeon)."]}}